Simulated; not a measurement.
{"material": "Pd(111) on ZrSiO₄(100) (zircon structure)", "family": "metal films on oxides and halides", "design": {"metal": "Pd(111)", "substrate": "ZrSiO4(100)"}, "interface": "Pd(111) on ZrSiO₄(100) (zircon structure)", "metal_structure": "fcc", "model": "A clean film on a clean face, at 0 K. It is strained to a common cell with at least six of its atoms to a layer, and never to a smaller one or a multiple of that, even where the two lattices match, so it usually meets the face at many different sites. The work of adhesion is the work to part them, or twice the metal's surface energy if that is less. The contact angle follows from it by the Young–Dupré equation.", "method": "r²SCAN+rVV10 with PAW at 450 eV, in the DFT code. The learned potential PET-MAD searched for the face's reconstruction and the film's placing, and DFT relaxed the lowest that it found, with the ceramic's lower half held and the film's outer layers rigid. There is no dipole correction. Each material's crystal and surface energy, and an insulator's band edges, were calculated once beforehand, and aren't among this design's timed runs.", "check_against_measurements": {"summary": "The work of adhesion was compared with published wetting, mostly read at second hand (Harding 1970, Ogino 1973, Li 1992, Gladkikh 2015, and others). Nearly all is of liquid drops, whose works were divided by 0.78, the median ratio of the liquids' measured tensions to the calculated surface energies. On 46 pairs, changes were 0.73 J/m² off, against 0.84 for predicting none, but changes of substrate alone were no better than predicting none, and Fe, Co and Ni on silica came out about 1 J/m² too low. So the least change is supported only for a change of metal. A single contact angle, fitted to all pairs, does better, at 0.60. Pairs that reacted in the laboratory were left out, though some are allowed here, such as Ti on MgO. The angle was not scored, and the height and the barrier are unchecked. Three pairs that were found later, on Y₂O₃ and BaTiO₃, were missed by 0.4 to 0.6 J/m², and leave those figures nearly as they are. Only 16 of the listed crystals were compared, so the rest are unchecked, as are films of Sb, Bi and compounds.", "properties": {"work of adhesion": {"bar": "missed, with an error in a change of 0.73 J/m² where at most 0.45 was allowed, and 73% of signs right where 80% were needed", "least_change_taken_as_resolved": "0.8 J/m²"}}, "failed": {"a work of adhesion's change between two substrates": "an error in a change of 0.68 J/m², against a bar of 0.45 and 0.60 for predicting no change"}}, "warnings": ["To fit the cell, the film is strained by over 7% in one direction, far more than a thick film would hold. The work to part is that strained film's, while the metal's surface energy, which sets the contact angle and caps the work of adhesion, is the unstrained one."], "work_of_adhesion_J_per_m2": 1.01, "work_to_part_J_per_m2": 1.01, "work_to_part_before_sides_relax_J_per_m2": 1.22, "work_to_part_by_PET_MAD_J_per_m2": 0.64, "given_back_as_sides_relax_J_per_m2": {"film": 0.03, "ceramic": 0.18}, "contact_angle_degrees": 118, "metal_surface_energy_J_per_m2": 1.89, "ceramic_surface_energy_mean_of_both_faces_J_per_m2": 1.28, "first_layer_above_highest_ceramic_atom_angstrom": 1.93, "first_layer_to_nearest_ceramic_atom": {"Pd–O": {"least_angstrom": 2.09, "mean_angstrom": 2.67, "film_atoms": 12, "film_atoms_near_the_least": 4, "near_means_within_angstrom": 0.35}, "Pd–Zr": {"least_angstrom": 2.96, "mean_angstrom": 3.58, "film_atoms": 12, "film_atoms_near_the_least": 2, "near_means_within_angstrom": 0.35}, "Pd–Si": {"least_angstrom": 3.13, "mean_angstrom": 3.6, "film_atoms": 12, "film_atoms_near_the_least": 4, "near_means_within_angstrom": 0.35}}, "in_the_top_angstrom_of_a_cell_of_the_bare_face": "2 O", "area_angstrom2": 79.1, "film_principal_strains": [0.087, -0.0758], "angle_as_laid_between_film_shortest_in_plane_bond_and_face_shortest_repeat_degrees": 0.0, "k_mesh": [4, 2, 1], "electron_barrier_with_HSE06_edges_eV": 2.59, "ceramic_HSE06_gap_on_its_mesh_eV": 6.51, "barrier_range_over_the_middle_atoms_eV": 0.34, "barrier_definition": "The bulk's HSE06 conduction edge, lined up on the electrostatic potential at the slab's middle atoms, less the slab's r²SCAN+rVV10 Fermi level. The range is the span of those atoms' line-ups. That span is between single sites of a thin, relaxed slab, and isn't the mean's error. In 173 test designs the innermost atoms alone moved the mean by at most about 0.25 eV.", "bulk_HSE06_and_r2SCAN_edges_seconds_on_16_CPUs": 24, "structure_relaxed_by_PET_MAD": {"cell_angstrom": [[5.982, 0.0, 0.0], [0.0, 13.215, 0.0], [0.0, 0.0, 28.647]], "elements": ["O", "O", "O", "O", "Zr", "Zr", "Si", "Si", "O", "O", "O", "O", "Zr", "Zr", "Si", "Si", "O", "O", "O", "O", "O", "O", "O", "O", "O", "O", "O", "O", "Zr", "Zr", "Si", "Si", "O", "O", "O", "O", "Zr", "Zr", "Si", "Si", "O", "O", "O", "O", "O", "O", "O", "O", "O", "O", "O", "O", "Zr", "Zr", "Si", "Si", "O", "O", "O", "O", "Zr", "Zr", "Si", "Si", "O", "O", "O", "O", "O", "O", "O", "O", "Pd", "Pd", "Pd", "Pd", "Pd", "Pd", "Pd", "Pd", "Pd", "Pd", "Pd", "Pd", "Pd", "Pd", "Pd", "Pd", "Pd", "Pd", "Pd", "Pd", "Pd", "Pd", "Pd", "Pd", "Pd", "Pd", "Pd", "Pd", "Pd", "Pd", "Pd", "Pd", "Pd", "Pd", "Pd", "Pd", "Pd", "Pd", "Pd", "Pd", "Pd", "Pd", "Pd", "Pd", "Pd", "Pd", "Pd", "Pd"], "positions_angstrom": [[2.499, 1.65, 5.501], [2.499, 8.258, 5.501], [3.483, 4.954, 5.5], [3.483, 11.562, 5.5], [5.163, 4.954, 6.722], [5.163, 11.561, 6.722], [3.704, 1.65, 6.563], [3.704, 8.258, 6.563], [4.842, 2.841, 6.546], [4.842, 9.449, 6.546], [4.843, 0.46, 6.547], [4.843, 7.068, 6.547], [0.819, 1.65, 6.723], [0.819, 8.258, 6.723], [2.278, 4.953, 6.563], [2.278, 11.56, 6.563], [1.141, 6.144, 6.547], [1.141, 12.751, 6.547], [1.14, 3.763, 6.546], [1.14, 10.371, 6.546], [2.723, 1.651, 7.91], [2.723, 8.258, 7.91], [3.261, 4.954, 7.909], [3.261, 11.562, 7.909], [5.646, 4.955, 8.768], [5.646, 11.562, 8.768], [0.336, 1.653, 8.768], [0.336, 8.26, 8.768], [2.243, 1.652, 9.986], [2.243, 8.259, 9.986], [0.748, 4.956, 9.986], [0.748, 11.563, 9.986], [1.818, 6.174, 9.986], [1.818, 12.781, 9.986], [1.818, 3.737, 9.986], [1.818, 10.345, 9.986], [3.739, 4.956, 9.986], [3.739, 11.563, 9.986], [5.235, 1.652, 9.986], [5.235, 8.259, 9.986], [4.164, 2.87, 9.986], [4.164, 9.478, 9.986], [4.164, 0.434, 9.986], [4.164, 7.041, 9.986], [5.666, 4.959, 11.227], [5.663, 11.564, 11.224], [0.318, 1.652, 11.224], [0.321, 8.261, 11.226], [2.681, 1.651, 12.067], [2.687, 8.255, 12.083], [3.297, 4.966, 12.082], [3.292, 11.564, 12.08], [5.232, 4.957, 13.283], [5.214, 11.564, 13.279], [3.715, 1.656, 13.33], [3.748, 8.259, 13.324], [4.819, 2.858, 13.336], [4.839, 9.471, 13.328], [4.815, 0.451, 13.344], [4.848, 7.053, 13.338], [0.743, 1.651, 13.273], [0.787, 8.263, 13.301], [2.268, 4.944, 13.349], [2.259, 11.577, 13.347], [1.175, 6.158, 13.386], [1.144, 12.772, 13.352], [1.153, 3.75, 13.352], [1.167, 10.364, 13.371], [2.547, 1.659, 14.441], [2.638, 8.262, 14.494], [3.423, 4.92, 14.481], [3.399, 11.606, 14.491], [3.68, 12.795, 16.448], [6.583, 12.825, 16.374], [5.162, 15.028, 16.38], [3.646, 17.238, 16.475], [8.055, 15.025, 16.47], [6.567, 17.238, 16.367], [5.15, 19.442, 16.424], [3.642, 21.644, 16.459], [8.042, 19.436, 16.507], [6.567, 21.634, 16.334], [5.177, 10.619, 16.402], [8.057, 10.626, 16.517], [3.626, 11.028, 18.694], [6.582, 11.041, 18.685], [5.107, 13.257, 18.652], [3.626, 15.458, 18.667], [8.107, 13.229, 18.674], [6.627, 15.434, 18.65], [5.135, 17.638, 18.675], [3.613, 19.834, 18.691], [8.081, 17.644, 18.685], [6.589, 19.856, 18.686], [5.089, 22.038, 18.633], [8.079, 22.044, 18.683], [3.612, 9.328, 20.901], [6.603, 9.328, 20.901], [5.107, 11.531, 20.901], [3.612, 13.733, 20.901], [8.099, 11.531, 20.901], [6.603, 13.733, 20.901], [5.107, 15.936, 20.901], [3.612, 18.138, 20.901], [8.099, 15.936, 20.901], [6.603, 18.138, 20.901], [5.107, 20.341, 20.901], [8.099, 20.341, 20.901], [3.612, 12.265, 23.147], [6.603, 12.265, 23.147], [5.107, 14.467, 23.147], [3.612, 16.67, 23.147], [8.098, 14.467, 23.147], [6.603, 16.67, 23.147], [5.107, 18.872, 23.147], [3.612, 21.075, 23.147], [8.098, 18.872, 23.147], [6.603, 21.075, 23.147], [5.107, 10.062, 23.147], [8.098, 10.062, 23.147]]}, "structure_relaxed_by_DFT": {"cell_angstrom": [[5.982, 0.0, 0.0], [0.0, 13.215, 0.0], [0.0, 0.0, 28.647]], "elements": ["O", "O", "O", "O", "Zr", "Zr", "Si", "Si", "O", "O", "O", "O", "Zr", "Zr", "Si", "Si", "O", "O", "O", "O", "O", "O", "O", "O", "O", "O", "O", "O", "Zr", "Zr", "Si", "Si", "O", "O", "O", "O", "Zr", "Zr", "Si", "Si", "O", "O", "O", "O", "O", "O", "O", "O", "O", "O", "O", "O", "Zr", "Zr", "Si", "Si", "O", "O", "O", "O", "Zr", "Zr", "Si", "Si", "O", "O", "O", "O", "O", "O", "O", "O", "Pd", "Pd", "Pd", "Pd", "Pd", "Pd", "Pd", "Pd", "Pd", "Pd", "Pd", "Pd", "Pd", "Pd", "Pd", "Pd", "Pd", "Pd", "Pd", "Pd", "Pd", "Pd", "Pd", "Pd", "Pd", "Pd", "Pd", "Pd", "Pd", "Pd", "Pd", "Pd", "Pd", "Pd", "Pd", "Pd", "Pd", "Pd", "Pd", "Pd", "Pd", "Pd", "Pd", "Pd", "Pd", "Pd", "Pd", "Pd"], "positions_angstrom": [[2.499, 1.65, 5.501], [2.499, 8.258, 5.501], [3.483, 4.954, 5.5], [3.483, 11.562, 5.5], [5.163, 4.954, 6.722], [5.163, 11.561, 6.722], [3.704, 1.65, 6.563], [3.704, 8.258, 6.563], [4.842, 2.841, 6.546], [4.842, 9.449, 6.546], [4.843, 0.46, 6.547], [4.843, 7.068, 6.547], [0.819, 1.65, 6.723], [0.819, 8.258, 6.723], [2.278, 4.953, 6.563], [2.278, 11.56, 6.563], [1.141, 6.144, 6.547], [1.141, 12.751, 6.547], [1.14, 3.763, 6.546], [1.14, 10.371, 6.546], [2.723, 1.651, 7.91], [2.723, 8.258, 7.91], [3.261, 4.954, 7.909], [3.261, 11.562, 7.909], [5.646, 4.955, 8.768], [5.646, 11.562, 8.768], [0.336, 1.653, 8.768], [0.336, 8.26, 8.768], [2.243, 1.652, 9.986], [2.243, 8.259, 9.986], [0.748, 4.956, 9.986], [0.748, 11.563, 9.986], [1.818, 6.174, 9.986], [1.818, 12.781, 9.986], [1.818, 3.737, 9.986], [1.818, 10.345, 9.986], [3.739, 4.956, 9.986], [3.739, 11.563, 9.986], [5.235, 1.652, 9.986], [5.235, 8.259, 9.986], [4.164, 2.87, 9.986], [4.164, 9.478, 9.986], [4.164, 0.434, 9.986], [4.164, 7.041, 9.986], [5.659, 4.955, 11.211], [5.658, 11.564, 11.211], [0.328, 1.652, 11.205], [0.331, 8.258, 11.209], [2.687, 1.65, 12.038], [2.695, 8.253, 12.052], [3.3, 4.963, 12.054], [3.298, 11.561, 12.051], [5.232, 4.956, 13.283], [5.22, 11.559, 13.291], [3.726, 1.653, 13.296], [3.768, 8.257, 13.281], [4.825, 2.857, 13.298], [4.849, 9.472, 13.287], [4.822, 0.448, 13.304], [4.856, 7.045, 13.3], [0.749, 1.65, 13.265], [0.804, 8.262, 13.321], [2.266, 4.94, 13.314], [2.258, 11.58, 13.307], [1.184, 6.156, 13.352], [1.144, 12.773, 13.308], [1.154, 3.745, 13.306], [1.179, 10.362, 13.339], [2.547, 1.653, 14.401], [2.659, 8.258, 14.452], [3.424, 4.901, 14.445], [3.403, 11.625, 14.448], [3.646, 12.736, 16.401], [6.575, 12.769, 16.363], [5.144, 14.971, 16.351], [3.605, 17.181, 16.415], [8.047, 14.971, 16.426], [6.54, 17.19, 16.336], [5.112, 19.386, 16.377], [3.621, 21.596, 16.406], [8.018, 19.398, 16.448], [6.525, 21.574, 16.266], [5.159, 10.569, 16.346], [8.028, 10.55, 16.442], [3.595, 11.031, 18.632], [6.568, 11.055, 18.628], [5.073, 13.264, 18.609], [3.604, 15.472, 18.605], [8.097, 13.239, 18.627], [6.61, 15.451, 18.604], [5.106, 17.657, 18.625], [3.592, 19.848, 18.637], [8.068, 17.658, 18.631], [6.568, 19.873, 18.622], [5.063, 22.059, 18.582], [8.053, 22.049, 18.624], [3.593, 9.35, 20.834], [6.584, 9.35, 20.834], [5.089, 11.552, 20.834], [3.593, 13.755, 20.834], [8.08, 11.552, 20.834], [6.584, 13.755, 20.834], [5.089, 15.957, 20.834], [3.593, 18.16, 20.834], [8.08, 15.957, 20.834], [6.584, 18.16, 20.834], [5.089, 20.362, 20.834], [8.08, 20.362, 20.834], [3.593, 12.286, 23.081], [6.584, 12.286, 23.081], [5.089, 14.489, 23.081], [3.593, 16.691, 23.081], [8.08, 14.489, 23.081], [6.584, 16.691, 23.081], [5.089, 18.894, 23.081], [3.593, 21.096, 23.081], [8.08, 18.894, 23.081], [6.584, 21.096, 23.081], [5.089, 10.084, 23.081], [8.08, 10.084, 23.081]]}, "run_times": ["search of a film's placings with PET-MAD (120 atoms): 69 s on 16 vCPUs (AMD EPYC).", "r²SCAN+rVV10 relaxation of a slab, 5 runs (48 to 120 atoms): 28 to 234 s each on 16 vCPUs (AMD EPYC, Intel Xeon).", "r²SCAN+rVV10 levels of a slab (120 atoms): 118 s on 16 vCPUs (AMD EPYC)."]}